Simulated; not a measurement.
{"material": "amorphous In₀.₆Ga₀.₄O₁.₅ on GaN", "family": "amorphous insulators on GaN and silicon carbide", "design": {"channel": "GaN", "host": "In", "guest": "Ga", "share": 0.4, "nitrogen": 0}, "what": "one cell of amorphous In₀.₆Ga₀.₄O₁.₅", "formula": "Ga19In29O72", "method": "Quenched from the melt with the learned potential PET-MAD, which also gave the vibrations, and relaxed with its cell in r²SCAN (our DFT code). The gap with vibrations is from one snapshot, so its difference from the gap at rest is noisy. A gap is at Γ. It passes over one filled level for every 20 anions, and up to as many empty ones that are spread over fewer than ten atoms. The optical permittivity is from r²SCAN in VASP.", "check_against_measurements": {"summary": "Barriers for holes were compared with 18 photoemission values from three groups, mostly of simple oxides on GaN. A change of insulator within one group's values was 0.63 eV off, against 1.03 eV for predicting no change, but among the metal oxides alone it was hardly better than predicting no change. Barriers for electrons failed the same check (1.6 eV off, no better than no change), and oxynitrides, the interface's own dipole and the other properties are unchecked.", "properties": {"barrier for holes": {"bar": "missed, with an error in a change of 0.63 eV, where 0.5 was allowed and predicting no change gives 1.03", "least_change_taken_as_resolved": "0.65 eV"}}, "failed": {"barrier for electrons": "an error in a change of 1.63 eV, against a bar of 0.50 and 1.60 for predicting no change"}}, "known_limit": "Against 12 measured cases on GaN and SiC, ten of this method's conduction edges were within about 0.8 eV, as often high as low. MgO's was about 3 eV too low, and that of an oxide of Al and Ti 1.5 eV too high. So a change in the barrier for electrons between insulators was no better than predicting none.", "caveats": ["By our own rule, a cell is partly crystallised if its cations' strongest Bragg peak is over half a perfect crystal's. Glassy ones have 0.15 to 0.4 of it, and some lie between.", "The hybrid's gaps of these glasses can miss those of real films by about 2 eV either way. Silica's is 9.9 eV against a measured 8.9 (Afanas'ev and Stesmans, 2000), and MgO's barriers on GaN are 2.3 eV for holes and 0.1 for electrons, against a measured 1.2 and 2.8 (Supardan and colleagues, 2019)."], "quench_ps": 14.1, "partly_crystallised": false, "density_g_cm3": 5.982, "optical_permittivity_zz": 4.003, "gap_ev": {"r2scan": 1.649, "hse06": 2.668, "dielectric_dependent_pbe0": 3.39, "dielectric_dependent_pbe0_with_vibrations": 3.166}, "cations": {"Ga": {"anions_around": 4.421, "median_bond_angstrom": 1.862}, "In": {"anions_around": 5.448, "median_bond_angstrom": 2.161}}, "largest_force_left_ev_angstrom": 0.033, "structure_from_learned_potential": {"lattice_angstrom": [[11.737, 0.0, 0.0], [0.0, 11.737, 0.0], [0.0, 0.0, 11.737]], "sites_fractional": [["O", 0.2243, 0.1428, 0.2996], ["Ga", 0.9227, 0.3548, 0.3698], ["In", 0.1995, 0.9316, 0.5667], ["Ga", 0.6204, 0.3799, 0.9665], ["In", 0.2499, 0.7678, 0.8712], ["O", 0.325, 0.0503, 0.62], ["O", 0.463, 0.8812, 0.2003], ["O", 0.111, 0.777, 0.5103], ["O", 0.63, 0.3753, 0.1242], ["In", 0.6487, 0.6411, 0.9037], ["O", 0.4207, 0.6571, 0.1514], ["In", 0.4065, 0.4544, 0.4841], ["O", 0.4505, 0.1411, 0.1605], ["O", 0.2864, 0.7997, 0.6885], ["In", 0.4572, 0.7691, 0.6504], ["Ga", 0.6132, 0.8099, 0.4585], ["O", 0.7341, 0.8689, 0.5354], ["Ga", 0.8079, 0.4411, 0.8268], ["O", 0.9988, 0.7889, 0.0144], ["In", 0.5842, 0.1167, 0.0422], ["O", 0.0595, 0.2203, 0.621], ["O", 0.2453, 0.9168, 0.3929], ["O", 0.1652, 0.3987, 0.72], ["O", 0.6591, 0.7692, 0.3142], ["O", 0.577, 0.8633, 0.7539], ["O", 0.5426, 0.6798, 0.5153], ["In", 0.0943, 0.9424, 0.0633], ["O", 0.5303, 0.6391, 0.7542], ["In", 0.0665, 0.6378, 0.1024], ["O", 0.0561, 0.9214, 0.2508], ["O", 0.5767, 0.1109, 0.6118], ["O", 0.8155, 0.8796, 0.152], ["In", 0.4171, 0.5081, 0.7912], ["O", 0.1293, 0.6809, 0.2772], ["O", 0.8951, 0.0703, 0.3104], ["O", 0.6692, 0.0702, 0.2123], ["O", 0.6097, 0.9493, 0.0018], ["O", 0.3722, 0.3722, 0.1418], ["Ga", 0.7922, 0.1764, 0.866], ["In", 0.6346, 0.8849, 0.1668], ["O", 0.708, 0.3167, 0.8324], ["O", 0.2312, 0.6877, 0.0338], ["In", 0.8396, 0.6445, 0.3358], ["In", 0.3134, 0.5362, 0.0888], ["In", 0.9172, 0.5316, 0.593], ["In", 0.1788, 0.6472, 0.6192], ["Ga", 0.9938, 0.072, 0.6601], ["Ga", 0.8992, 0.9172, 0.277], ["In", 0.5737, 0.6317, 0.2332], ["O", 0.262, 0.21, 0.8308], ["O", 0.0579, 0.2781, 0.3724], ["O", 0.2881, 0.4568, 0.9216], ["O", 0.5769, 0.4319, 0.5441], ["Ga", 0.1214, 0.5336, 0.3321], ["O", 0.4143, 0.8026, 0.9419], ["O", 0.3124, 0.3062, 0.5512], ["In", 0.1437, 0.347, 0.5199], ["Ga", 0.8282, 0.7491, 0.0621], ["O", 0.8438, 0.3856, 0.5029], ["O", 0.5142, 0.2549, 0.9474], ["O", 0.9139, 0.7993, 0.3796], ["O", 0.7977, 0.3072, 0.2881], ["Ga", 0.3659, 0.7996, 0.1003], ["Ga", 0.5129, 0.9152, 0.8859], ["O", 0.5291, 0.5056, 0.9357], ["Ga", 0.2932, 0.2998, 0.7064], ["In", 0.6841, 0.3891, 0.4109], ["O", 0.9644, 0.5018, 0.3237], ["O", 0.4931, 0.8911, 0.5232], ["O", 0.6797, 0.085, 0.814], ["O", 0.0854, 0.5223, 0.5184], ["In", 0.2179, 0.3101, 0.2402], ["O", 0.7618, 0.48, 0.9736], ["In", 0.5394, 0.1897, 0.7689], ["O", 0.7488, 0.5643, 0.753], ["In", 0.9668, 0.6967, 0.848], ["Ga", 0.0245, 0.2952, 0.7555], ["O", 0.1595, 0.6307, 0.7966], ["In", 0.9168, 0.8354, 0.5582], ["In", 0.6944, 0.9762, 0.6722], ["O", 0.7522, 0.1819, 0.0177], ["O", 0.7163, 0.5259, 0.2832], ["In", 0.6472, 0.5796, 0.6123], ["O", 0.4415, 0.3392, 0.7439], ["Ga", 0.0461, 0.2415, 0.0313], ["Ga", 0.1314, 0.8168, 0.3512], ["O", 0.1171, 0.9915, 0.7143], ["Ga", 0.5077, 0.3759, 0.2211], ["O", 0.9965, 0.094, 0.0649], ["Ga", 0.1333, 0.4766, 0.8661], ["O", 0.5541, 0.2841, 0.3409], ["O", 0.9672, 0.6962, 0.6715], ["O", 0.4561, 0.0666, 0.3845], ["O", 0.2516, 0.9025, 0.1412], ["In", 0.0692, 0.0884, 0.3577], ["O", 0.9352, 0.4283, 0.7392], ["O", 0.6612, 0.7074, 0.0823], ["In", 0.8135, 0.4441, 0.1444], ["O", 0.8763, 0.966, 0.6765], ["O", 0.1958, 0.2382, 0.079], ["O", 0.803, 0.735, 0.9076], ["O", 0.8868, 0.6287, 0.1527], ["In", 0.3372, 0.2764, 0.9816], ["O", 0.4388, 0.0513, 0.8534], ["O", 0.0622, 0.3302, 0.9043], ["Ga", 0.5499, 0.1382, 0.288], ["O", 0.0309, 0.0032, 0.5074], ["O", 0.9259, 0.1712, 0.7889], ["Ga", 0.4567, 0.0434, 0.5374], ["O", 0.1947, 0.9269, 0.9164], ["O", 0.4841, 0.4976, 0.321], ["O", 0.241, 0.4342, 0.3771], ["In", 0.3379, 0.006, 0.2595], ["O", 0.7934, 0.6243, 0.5094], ["In", 0.2671, 0.0371, 0.798], ["In", 0.8392, 0.162, 0.1703], ["O", 0.3417, 0.5593, 0.6211], ["O", 0.1571, 0.4852, 0.1722], ["O", 0.0176, 0.5543, 0.947], ["O", 0.9385, 0.3131, 0.1226]]}, "structure_after_r2scan": {"lattice_angstrom": [[11.675, -0.058, 0.283], [-0.058, 11.743, -0.196], [0.283, -0.196, 11.766]], "sites_fractional": [["O", 0.2229, 0.1471, 0.3005], ["Ga", 0.9189, 0.3619, 0.3703], ["In", 0.1975, 0.9373, 0.5605], ["Ga", 0.6183, 0.3794, 0.9665], ["In", 0.255, 0.7658, 0.8778], ["O", 0.3228, 0.0572, 0.6191], ["O", 0.4618, 0.8802, 0.2031], ["O", 0.1045, 0.7803, 0.5145], ["O", 0.628, 0.381, 0.1239], ["In", 0.652, 0.6385, 0.9069], ["O", 0.4243, 0.6567, 0.1527], ["In", 0.4048, 0.4616, 0.4839], ["O", 0.4516, 0.1426, 0.1669], ["O", 0.2839, 0.8055, 0.6939], ["In", 0.4531, 0.7599, 0.6496], ["Ga", 0.6122, 0.8152, 0.456], ["O", 0.7355, 0.882, 0.5194], ["Ga", 0.8079, 0.436, 0.8228], ["O", 0.0031, 0.7829, 0.0223], ["In", 0.5832, 0.1163, 0.0417], ["O", 0.0645, 0.2191, 0.6151], ["O", 0.2391, 0.914, 0.387], ["O", 0.1727, 0.3958, 0.7202], ["O", 0.6596, 0.7724, 0.3106], ["O", 0.5761, 0.8605, 0.7458], ["O", 0.5554, 0.6798, 0.514], ["In", 0.0953, 0.9432, 0.0672], ["O", 0.5353, 0.6375, 0.7558], ["In", 0.0692, 0.6339, 0.1084], ["O", 0.0546, 0.9281, 0.2491], ["O", 0.5774, 0.1062, 0.6116], ["O", 0.8167, 0.8803, 0.1548], ["In", 0.4216, 0.5048, 0.7883], ["O", 0.1281, 0.6819, 0.2797], ["O", 0.889, 0.076, 0.3128], ["O", 0.6694, 0.0716, 0.2096], ["O", 0.6071, 0.9473, 0.0004], ["O", 0.3719, 0.3705, 0.138], ["Ga", 0.7885, 0.1748, 0.8638], ["In", 0.6341, 0.8856, 0.1642], ["O", 0.7069, 0.3128, 0.8306], ["O", 0.2367, 0.6858, 0.039], ["In", 0.8425, 0.6467, 0.3389], ["In", 0.3185, 0.5349, 0.0891], ["In", 0.9172, 0.5329, 0.602], ["In", 0.1729, 0.6559, 0.6256], ["Ga", 0.9898, 0.0675, 0.6572], ["Ga", 0.8953, 0.9221, 0.2804], ["In", 0.5739, 0.6319, 0.2357], ["O", 0.2649, 0.2045, 0.8237], ["O", 0.0533, 0.2846, 0.3718], ["O", 0.2906, 0.4551, 0.9216], ["O", 0.5725, 0.4403, 0.5455], ["Ga", 0.1238, 0.5364, 0.3357], ["O", 0.419, 0.7982, 0.9421], ["O", 0.3157, 0.3109, 0.5441], ["In", 0.1452, 0.3504, 0.5189], ["Ga", 0.8319, 0.7454, 0.0663], ["O", 0.8341, 0.3997, 0.5041], ["O", 0.5123, 0.2519, 0.9486], ["O", 0.9244, 0.8029, 0.3754], ["O", 0.7957, 0.308, 0.2911], ["Ga", 0.3681, 0.7972, 0.1025], ["Ga", 0.5142, 0.9135, 0.8831], ["O", 0.5295, 0.5031, 0.9333], ["Ga", 0.2964, 0.2901, 0.6976], ["In", 0.6776, 0.3901, 0.4092], ["O", 0.9655, 0.5069, 0.3276], ["O", 0.4829, 0.8846, 0.5222], ["O", 0.6749, 0.0827, 0.8145], ["O", 0.0875, 0.525, 0.522], ["In", 0.2156, 0.3107, 0.237], ["O", 0.7614, 0.4799, 0.9705], ["In", 0.5348, 0.1841, 0.771], ["O", 0.7563, 0.5564, 0.7449], ["In", 0.9791, 0.6903, 0.8581], ["Ga", 0.0292, 0.2917, 0.7534], ["O", 0.1654, 0.6281, 0.8031], ["In", 0.9103, 0.8193, 0.5618], ["In", 0.6943, 0.9761, 0.6677], ["O", 0.752, 0.1837, 0.017], ["O", 0.7157, 0.5289, 0.2903], ["In", 0.6544, 0.5846, 0.6117], ["O", 0.4418, 0.3342, 0.7418], ["Ga", 0.0449, 0.2397, 0.0291], ["Ga", 0.1143, 0.8204, 0.3539], ["O", 0.1126, 0.9942, 0.7119], ["Ga", 0.5011, 0.3737, 0.2215], ["O", 0.9933, 0.0935, 0.0645], ["Ga", 0.1379, 0.4717, 0.8675], ["O", 0.546, 0.2877, 0.3407], ["O", 0.9794, 0.6912, 0.6829], ["O", 0.4556, 0.063, 0.3864], ["O", 0.2577, 0.9104, 0.131], ["In", 0.0625, 0.0968, 0.3598], ["O", 0.9419, 0.4241, 0.74], ["O", 0.6627, 0.7055, 0.0842], ["In", 0.8106, 0.4449, 0.1411], ["O", 0.874, 0.9557, 0.6781], ["O", 0.1932, 0.235, 0.0758], ["O", 0.81, 0.7277, 0.9115], ["O", 0.8852, 0.626, 0.1552], ["In", 0.3334, 0.2776, 0.9725], ["O", 0.4339, 0.0442, 0.8529], ["O", 0.0653, 0.323, 0.9017], ["Ga", 0.5483, 0.1395, 0.2904], ["O", 0.0298, 0.007, 0.5044], ["O", 0.923, 0.1695, 0.7812], ["Ga", 0.4581, 0.039, 0.5372], ["O", 0.1844, 0.9222, 0.9114], ["O", 0.4793, 0.5005, 0.3202], ["O", 0.2413, 0.4366, 0.3758], ["In", 0.3355, 0.0078, 0.26], ["O", 0.8129, 0.6489, 0.521], ["In", 0.2635, 0.0293, 0.795], ["In", 0.8373, 0.1606, 0.1695], ["O", 0.345, 0.5738, 0.6219], ["O", 0.1593, 0.4834, 0.1743], ["O", 0.022, 0.5474, 0.9544], ["O", 0.9348, 0.3153, 0.1202]]}, "run_times": ["r²SCAN and HSE06 on the channel's crystal in our DFT code (4 atoms): 11 s on 16 vCPUs (Intel Xeon).", "melt, quench and vibrations of the glass with PET-MAD, 6 runs (120 atoms): 2,836 to 3,031 s each on 4 vCPUs (AMD EPYC).", "r²SCAN relaxation of the glass in our DFT code, 6 runs (120 atoms): 208 to 765 s each on 16 vCPUs (Intel Xeon).", "levels of the glass in our DFT code, once with HSE06 and twice with dielectric-dependent PBE0, 6 runs (120 atoms): 506 to 1,258 s each on 16 vCPUs (Intel Xeon).", "melt and quench of the insulator on the channel with PET-MAD, 10 runs (302 atoms): 1,080 to 1,969 s each on 16 vCPUs (AMD EPYC).", "r²SCAN relaxation of the stack in our DFT code, 10 runs (392 atoms): 511 to 1,556 s each on 16 vCPUs (Intel Xeon)."]}